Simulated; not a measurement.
{"film": "amorphous InGaZnO₄", "defect": "a proton", "series": "Protons in whole cells of amorphous In–Ga–Zn oxides, from film to film", "method": "Plane-wave PAW DFT in our DFT code, at the one k-point (¼, ¼, ¼) and at the film's own fixed lattice. r²SCAN found the structures, with the middle of a smooth cutoff at 330 eV in the searches and then at 540 eV. HSE06, DD-PBE0 and HISS are single points at those structures, at 510 eV. DD-PBE0 has 1/ε∞ = 0.276 of exact exchange, by the film's calculated ε∞, and HISS is a double range-separated hybrid. An even number of electrons was relaxed without spin, and then tested for a lower magnetic state in r²SCAN, but not in the hybrids. \"HSE06, relaxed\" has each structure converged again in HSE06. The search alone was at the k-point (½, ½, ½). A site is named by the metals about its O in the perfect film. The proton was relaxed from three starts on every O, and from more on the lower ones, with no anneal of the film. The hydride was relaxed in holes throughout the cell, and again about the lowest. A minimum or a hop wasn't kept if its atoms that move over 0.5 Å are 20 or more, and form a chain across the cell, and so join their own images. A glass can relax for good when it's disturbed. So at low or limiting minima the defect was undone and the film relaxed, and any gain of over 0.05 eV was added back there, and at each minimum that is nearer to that film than to the first. That test can miss a gain, so a low site may still owe some of its depth to one. It can also find a gain that a form hadn't taken, which puts that form too high. H⁻ was also searched at a few single sites of the same cell, at (¼, ¼, ¼) and with its hops. The lowest of those forms count too where, after tests for a chain and for a gain, they lie clearly under the others in r²SCAN or in a hybrid's single point. At −1, H was also searched throughout the cell as a hydroxyl beside two electrons that metals trap, mostly by drawing two metals together as the O between them made way. That search was at (¼, ¼, ¼), and passed over any form whose undoing left the glass itself lower. Each such form has its own correction for images. It had no hops, so how fast it arises is unknown. The table's energies are r²SCAN single points at 540 eV on the search's structures. An O's lowest minimum may also be one that the search for hops came upon, and the low sites were searched hardest. The cell's lowest were relaxed again at 540 eV. A linear fit of ours, of the hybrids' energies to interatomic distances, then picked any further minima of charge +1 that a hybrid might put under the lowest, and up to three of those were converged too. One was passed over if it lay in another relaxed film, or if its own or a neighbour's undoing showed a gain in r²SCAN, or by that fit one of over half its depth in a hybrid. No value is the fit's. A formation energy has the Fermi level at the same method's conduction edge, with the atoms at rest, counts O from ½O₂ and H from ½H₂, and has Kumagai and Oba's correction for a charge's images, as the mean over the cell's converged structures at that charge. The level is the Fermi level at which the lowest forms that were found at the two charges tie, wherever they lie in the cell. It's counted from that edge, so one in the gap is negative. Lengths, charges and harmonic wavenumbers are r²SCAN's. In, Ga and Zn count as bonded to O within 2.65, 2.35 and 2.5 Å, and to H within 2.45, 2.2 and 2.25. A bond to O is broken or made if it passes that by 0.15 Å on both sides.", "film's_making": "The film is modelled by 8 cubic, periodic and stoichiometric cells of 168 atoms, with no surface and no hydrogen of their own. A learned potential cooled each from a melt, at 10 K/ps from 1,900 to 700 K, at no pressure. r²SCAN relaxed the cells to zero pressure, though a cube keeps a shear stress of about 1 GPa, and aged them: it put a vacancy (neutral, and +2) or a proton at each O, or a hydride beside each metal atom, relaxed, undid that and relaxed again, and kept any form that was over 0.04 eV lower with no O–O or metal–metal bond. A wider search can still find lower ones. A sputtered or ALD film isn't made so, and its structure may differ.", "known_errors": "In six cells of different compositions, r²SCAN's search for the proton went on with more starts at every O and about 70% more hops, which lowered the lowest site in one, by 0.06 eV. An anneal by a learned potential, of 32 ps at up to 900 K, then led to a deeper site in two, by 0.12 and 0.18 eV (9 and 15% of the long-range barrier), or in all six, by up to 0.5, if changes that span the cell count. None of those cells was of lowered density. Some of a site's depth in a hybrid may be a gain of the film's that r²SCAN lacks. The remaining tests were of defects at single sites in such films. Forms in five compositions were relaxed again in cells eight times as large, in r²SCAN at the lower cutoff and with no new search. Some bare vacancies then gave their electrons to the band, and fell by 0.4 to 1.5 eV (30% of r²SCAN's gap or more), so the small cell can hold forms that a film wouldn't. They were all three neutral ones whose filled level lay within 0.3 eV of the conduction edge, three of 13 from there to 0.7, and seven of nine at +1 within 0.6, but none of 13 deeper forms. With electrons kept at the defect, 39 levels moved by 0.05 eV (root mean square; 4% of that gap), and 81 formation energies by 0.06, but 20 others, in which more than five atoms move over 0.5 Å, by 0.18 (15%). At the same structures, 16 r²SCAN levels differed in VASP by 0.04 eV, and 40 formation energies by 0.07 (root mean squares; 3 and 5% of the gap). From each method's conduction edge, 29 levels lay on average 0.57 eV higher in r²SCAN than in the RPA with G₀W₀'s edge, and 0.40 higher in HSE06 (19 and 14% of G₀W₀'s gap). DD-PBE0's and HISS's differed from the RPA's by 2 and 5% of it (root mean squares), though their gaps are 17% wider. Those tests were made before the hydroxyl was searched at −1. With about twice the starts its energy stayed within 0.05 eV at 17 of 24 sites, fell at six, by up to 0.3 eV (about 25% of r²SCAN's gap), and rose at one, by 0.4. A site then also starts from the whole cell's other minima, which lowered about one in eight, by a median of 0.3 eV and up to 1.2. Others may be missed by as much. In cells eight times as large, 20 forms with two electrons trapped beside one H were relaxed again too. Five of the nine whose filled level lay over r²SCAN's conduction edge or within 0.3 eV of it gave them to the band, but none of 11 deeper ones. With their electrons kept, their levels moved by 0.05 eV (root mean square; 3% of r²SCAN's gap). With the hydroxyl, 13 r²SCAN levels differed in VASP by 0.02 eV (2% of the gap), and 11 lay on average 0.57 eV over the RPA's, HSE06's 0.36 over, DD-PBE0's 0.04 under and HISS's 0.06 over (19, 12, 1 and 2% of G₀W₀'s gap). The correction for images puts its whole charge at the H, which by a model of two point charges lowers its level by about 0.02 eV.", "lab_check": "We found no measured thermodynamic level or formation energy of this defect in an amorphous film, so those and their trends with composition are unchecked. r²SCAN and HSE06 make H a shallow donor in crystalline ZnO, In₂O₃ and β-Ga₂O₃, as H or muonium is observed to be, while DD-PBE0 and HISS put its (+1/−1) level 0.3 eV under β-Ga₂O₃'s conduction edge. In dense amorphous InGaZnO₄ each method makes the lowest H⁺ stabler than the lowest H⁻ up to the conduction edge, in all eight cells, and in HSE06 no neutral atom was stable at any of 58 sites, as measured carriers and muons imply. A hydroxyl beside two trapped electrons, which was searched after that check, is stabler than the cell's lowest H⁺ at the edge in one of them in DD-PBE0 and HISS, and in none in r²SCAN or HSE06. With no bar set, H⁻'s filled level there (at the 50 or so sites where it stood out from the valence band) was on average 27% shallower in HSE06 than a measured state that grows with H but may be OH's, and 3 to 6% deeper in HISS and DD-PBE0. Five of hydrogen's harmonic wavenumbers in crystalline ZnO and In₂O₃ were 5.3% from measured ones in r²SCAN (root mean square, with the stretches' anharmonicity taken out), which just misses our bar of 5%. HSE06's gap of amorphous InGaZnO₄ is 21% under measured ones, and DD-PBE0's and HISS's are 8 to 9% over.", "cell": {"name": "cell 3", "atoms": "In24 Ga24 Zn24 O96", "side_Å": 12.92, "film's_density_g/cm³": 5.84, "defects_per_cm³": "5e+20"}, "table_in_r²SCAN": {"columns": "the O and its metals; and at its lowest minimum, H's distances to that O and to the next in Å, the furthest move of an atom of the film in Å, and the energy. Energies are in eV, over the table's lowest.", "rows": ["72 In2GaZn 0.983 1.86 0.5 1.02", "73 InGaZn 1.024 1.56 0.8 0.90", "74 In4 1.005 1.59 1.0 1.22", "75 InGaZn2 0.976 2.11 0.7 0.80", "77 In3Zn 0.973 2.26 0.9 1.42", "78 In3Ga 1.004 1.65 0.6 1.08", "79 In3Zn 0.983 1.79 1.1 1.04", "80 GaZn2 0.981 2.32 0.5 1.44", "81 InZn2 0.982 1.82 0.5 0.66", "82 Ga2Zn 1.059 1.41 1.0 1.01", "83 Ga2Zn 0.989 1.79 0.5 1.02", "85 InGaZn 1.004 1.68 0.5 0.66", "86 In2Zn2 0.990 1.81 1.7 0.74", "87 In2Ga 1.000 1.70 0.6 0.70", "88 InGaZn2 1.007 1.61 0.5 1.04", "89 In2Zn2 1.014 1.59 0.7 0.57", "90 InGa2 0.986 2.03 0.5 0.75", "91 Zn4 0.977 1.89 0.8 1.07", "92 InGaZn 1.042 1.57 1.3 1.38", "93 InGaZn 1.044 1.53 0.5 0.91", "94 In2GaZn 1.007 1.71 0.9 1.08", "95 InGa2Zn 0.984 1.71 0.6 1.33", "96 GaZn3 0.974 2.11 0.7 1.75", "97 InGaZn2 1.010 1.75 0.6 1.94", "98 In2GaZn 0.997 1.65 1.2 1.00", "99 InZn2 0.977 1.96 0.3 0.66", "100 In3Zn 0.992 1.65 0.7 1.55", "101 In2Ga 0.975 2.31 0.5 0.80", "102 In3Zn 0.975 2.29 0.6 1.44", "103 InGaZn 0.976 2.06 1.0 0.66", "104 InGaZn2 0.982 1.89 0.5 1.43", "105 In2GaZn 0.977 1.86 1.0 0.85", "106 Ga2Zn 1.029 1.49 0.5 0.80", "107 Ga3 0.977 1.92 1.5 0.89", "108 InGa2 0.976 2.21 0.5 0.98", "109 InZn3 1.002 1.64 0.5 0.57", "110 In2Zn 0.977 2.35 0.4 0.92", "111 InGa2 1.002 1.65 0.7 1.23", "112 InGa2 0.970 2.20 0.5 1.38", "113 InGa2 1.005 1.71 0.9 1.01", "115 InGaZn2 0.967 2.33 0.6 1.01", "116 InGaZn 0.989 1.86 0.8 0.93", "117 InGaZn 1.075 1.41 0.5 1.02", "118 In2Ga 1.013 1.52 1.1 0.00", "119 InGaZn2 0.975 2.43 0.8 1.16", "120 In2GaZn 0.985 1.63 1.0 1.33", "121 InGa2 1.030 1.69 0.5 1.13", "122 InGaZn2 0.979 2.17 0.7 1.47", "123 InGa2 0.996 1.89 0.6 1.25", "124 InGa2 0.978 2.00 0.4 1.39", "125 InGaZn2 0.973 2.07 0.8 0.70", "126 In3Zn 0.971 2.05 0.6 1.23", "127 InGaZn2 0.975 2.05 1.3 0.56", "128 GaZn2 0.970 3.04 0.5 1.35", "129 In2Ga 1.010 1.55 0.6 0.42", "130 InGa2 0.992 1.67 1.3 0.08", "131 In2Ga2 0.973 2.25 0.8 1.77", "132 In2Zn2 0.972 2.29 0.5 0.67", "134 InGa2Zn 0.983 1.90 0.7 1.01", "135 InGaZn 1.015 1.63 0.8 0.32", "136 In3Zn 0.982 1.95 0.5 1.02", "137 InZn3 0.992 1.78 1.1 1.00", "138 InGa2Zn 1.004 1.69 0.5 1.90", "139 InGaZn2 0.995 1.71 0.6 1.33", "140 GaZn3 0.976 2.01 1.1 0.76", "141 InGaZn 0.987 1.90 0.5 0.87", "142 InGaZn2 0.982 1.79 1.0 1.04", "143 In3Ga 0.996 1.77 0.4 0.96", "144 In2GaZn 1.000 1.68 0.5 1.12", "145 Ga2Zn 0.978 2.24 0.5 0.53", "146 InGaZn 0.985 1.85 0.5 0.23", "148 In2Ga 0.974 2.21 0.4 1.03", "149 In2Zn 0.971 2.31 0.9 0.59", "150 GaZn2 1.006 1.60 0.5 0.74", "151 In3Zn 0.995 1.70 0.4 1.79", "152 GaZn2 0.974 2.31 0.5 0.39", "153 InGa2Zn 0.994 1.60 0.8 1.22", "154 In2Zn2 0.989 1.94 1.1 0.81", "155 In2Ga 1.035 1.55 0.4 0.77", "156 In2Zn2 1.007 1.58 0.9 0.78", "157 In2Ga 0.994 1.69 0.5 0.70", "158 In2Ga 0.985 1.75 0.4 0.48", "159 Ga3 0.976 2.23 0.5 1.15", "160 In3Zn 0.990 1.90 0.7 0.79", "161 InGaZn 1.044 1.54 0.3 1.26", "162 InGaZn2 0.988 1.75 0.9 1.64", "163 In2Ga 0.983 1.86 0.5 0.69", "164 InGaZn2 1.064 1.41 0.7 1.28", "165 Ga3 1.018 1.57 1.0 1.20", "166 In2Zn 1.003 1.70 1.0 0.73", "167 In2GaZn 1.007 1.62 1.1 1.15"], "mean_eV": 0.99, "standard_deviation_eV": 0.38, "mean_by_metals_eV": {"In2Ga": "0.62 at 9 sites", "In2Zn2": "0.71 at 5 sites", "In2Zn": "0.75 at 3 sites", "InGaZn": "0.83 at 11 sites", "Ga2Zn": "0.84 at 4 sites", "GaZn2": "0.98 at 4 sites", "InGa2": "1.02 at 9 sites", "In2GaZn": "1.08 at 7 sites", "Ga3": "1.08 at 3 sites", "InGaZn2": "1.18 at 13 sites", "In3Zn": "1.29 at 8 sites", "InGa2Zn": "1.36 at 4 sites"}}, "O_on_which_no_minimum_was_kept": {"InGa2": 2, "In2GaZn": 1, "In2Ga": 1, "InGaZn2": 1}, "cell's_gap_eV": {"r²SCAN": 1.26, "HSE06": 2.38, "DD-PBE0": 3.33, "HISS": 3.27, "HSE06, relaxed": 2.4}, "lowest_at_charge_+1": [{"site": "O 118 (In2Ga)", "its_metals_in_the_perfect_film_(and_how_many_O_each_has)": "Ga at 1.83 Å (5 O), In at 2.08 Å (6 O), In at 2.25 Å (6 O)", "hydrogen_is": "a hydroxyl", "hydrogen": [{"nearest_O_Å": 1.013, "next_O_Å": 1.52, "between_those_O_Å": 2.53, "nearest_O's_metals": "Ga at 1.89 Å (5 O), In at 2.08 Å (5 O)", "Bader_charge_e": 0.64}], "H's_wavenumbers_cm⁻¹": [2750, 1229, 1060], "film's_change": {"furthest_move": "Zn by 1.08 Å", "move_over_0.5_Å": "2 Zn, 5 O and 2 In", "bonds_broken": "2 In–O, 1 Ga–O and 4 Zn–O", "bonds_made": "1 Ga–O and 4 Zn–O"}, "atoms_within_3.5_Å_xyz": "H 0.00 0.00 0.00; O 0.93 0.31 0.25; O -1.38 -0.54 -0.33; Ga 1.66 -0.48 1.80; In 2.34 -0.35 -1.12; In -1.74 -1.27 1.69; O -0.03 -0.67 2.68; In -2.63 1.12 -0.26; Ga -1.51 -2.19 -1.25; O 0.31 -2.64 -1.40; O 1.08 -0.14 -2.88; O -1.80 2.59 0.86; Zn -0.33 1.10 -3.07; O -1.89 1.84 -2.22", "formation_energy_eV": {"r²SCAN": -1.41, "HSE06": -1.37, "DD-PBE0": -0.99, "HISS": -1.14, "HSE06, relaxed": -1.33}}, {"site": "O 130 (InGa2)", "its_metals_in_the_perfect_film_(and_how_many_O_each_has)": "Ga at 1.86 Å (4 O), Ga at 2.04 Å (5 O), In at 2.15 Å (6 O)", "hydrogen_is": "a hydroxyl", "hydrogen": [{"nearest_O_Å": 0.992, "next_O_Å": 1.67, "between_those_O_Å": 2.63, "nearest_O's_metals": "Ga at 1.88 Å (4 O), In at 2.23 Å (6 O)", "Bader_charge_e": 0.63}], "H's_wavenumbers_cm⁻¹": [3163, 1181, 877], "film's_change": {"furthest_move": "O by 1.33 Å", "move_over_0.5_Å": "6 O and 4 Zn", "bonds_broken": "2 In–O, 2 Ga–O and 5 Zn–O", "bonds_made": "1 In–O, 1 Ga–O and 5 Zn–O"}, "atoms_within_3.5_Å_xyz": "H 0.00 0.00 0.00; O 0.92 -0.22 0.29; O -1.67 -0.09 -0.12; Ga 1.10 -1.95 0.99; Ga -1.80 -0.98 1.44; O 0.09 2.42 1.14; In 2.09 1.60 0.84; O 0.13 0.65 -2.69; In -1.89 -1.19 -1.75; O -0.76 -2.48 1.19; O -1.15 0.04 2.85; Ga -1.09 1.91 2.37; Ga 1.05 2.16 -2.34; O 1.50 -1.48 2.70; Zn 1.16 -0.98 -3.13; O 2.60 1.87 -1.38", "formation_energy_eV": {"r²SCAN": -1.33, "HSE06": -1.3, "DD-PBE0": -0.92, "HISS": -1.1, "HSE06, relaxed": -1.26}}], "lowest_H⁻_at_charge_−1,_from_164_starts": [{"hydrogen_is": "H on metal", "hydrogen": [{"nearest_O_Å": 2.563, "its_metals": "Zn at 1.67 Å (4 O), Zn at 1.76 Å (4 O)", "Bader_charge_e": -0.45}], "H's_wavenumbers_cm⁻¹": [1450, 1098, 533], "film's_change": {"furthest_move": "O by 0.46 Å", "bonds_broken": "1 In–O", "bonds_made": "1 Ga–O"}, "atoms_within_3.5_Å_xyz": "H 0.00 0.00 0.00; Zn 1.43 -0.13 -0.86; Zn 0.01 1.47 0.96; Zn -1.12 -1.54 1.40; O 1.14 2.21 -0.61; O -1.38 0.49 2.11; O 0.70 -1.68 -1.84; O 0.69 -1.17 2.46; O -2.31 -1.74 -0.21; Zn -1.14 -1.74 -2.02; O 3.01 -0.31 0.37; Zn 2.25 -0.02 2.11; O 1.16 1.64 2.62; O -1.30 2.96 0.67; O -2.37 -0.30 -2.41; Zn -0.44 3.22 -1.17", "formation_energy_eV": {"r²SCAN": 0.61, "HSE06": 0.45, "DD-PBE0": 0.04, "HISS": 0.07, "HSE06, relaxed": 0.44}}, {"hydrogen_is": "H on metal", "hydrogen": [{"nearest_O_Å": 2.563, "its_metals": "Zn at 1.68 Å (4 O), Zn at 1.76 Å (4 O)", "Bader_charge_e": -0.45}], "H's_wavenumbers_cm⁻¹": [1434, 1084, 545], "film's_change": {"furthest_move": "O by 0.42 Å", "bonds_broken": "1 In–O"}, "atoms_within_3.5_Å_xyz": "H 0.00 0.00 0.00; Zn 1.40 -0.05 -0.91; Zn -0.02 1.50 0.92; Zn -1.15 -1.51 1.37; O -1.40 0.51 2.08; O 1.10 2.24 -0.66; O 0.64 -1.50 -2.03; O 0.67 -1.14 2.43; Zn -1.20 -1.68 -2.05; O -2.34 -1.71 -0.26; O 2.99 -0.24 0.33; Zn 2.22 0.02 2.07; O 1.12 1.68 2.59; O -1.33 2.99 0.64; O -2.45 -0.25 -2.44", "formation_energy_eV": {"r²SCAN": 0.61, "HSE06": 0.47, "DD-PBE0": 0.06, "HISS": 0.1, "HSE06, relaxed": 0.45}}, {"hydrogen_is": "H on metal", "hydrogen": [{"nearest_O_Å": 2.526, "its_metals": "Ga at 1.61 Å (3 O), Zn at 1.75 Å (3 O)", "Bader_charge_e": -0.4}], "H's_wavenumbers_cm⁻¹": [1690, 1104, 727], "film's_change": {"furthest_move": "O by 1.93 Å", "move_over_0.5_Å": "7 O, 1 Ga and 2 Zn", "bonds_broken": "1 In–O, 4 Ga–O and 3 Zn–O", "bonds_made": "1 In–O, 2 Ga–O and 4 Zn–O"}, "atoms_within_3.5_Å_xyz": "H 0.00 0.00 0.00; Ga 1.42 0.66 -0.40; Zn 0.37 -1.28 1.13; O -1.91 0.42 1.60; O 1.71 1.55 1.32; O -0.37 -0.32 -2.65; O 2.36 -0.75 -1.22; O 0.07 -2.78 0.00; In 0.29 -2.15 -1.92; O -2.48 -1.44 -0.93; O 1.68 1.88 -1.67; Zn -1.99 2.16 0.79; O 2.38 -1.22 1.66; O -0.12 -1.39 2.93; O -0.80 3.16 -0.69; Zn -2.35 -0.36 -2.51", "formation_energy_eV": {"r²SCAN": 0.62, "HSE06": 0.35, "DD-PBE0": -0.1, "HISS": -0.29, "HSE06, relaxed": 0.33}, "notes": ["It came from the search at a single site, whose runs are in that one's record.", "The film doesn't go back once this form is undone, but in r²SCAN stays 0.54 eV over where it began, which could hide a gain of its own."]}], "level_(+1/−1)_with_H⁻_alone_at_−1,_from_the_conduction_edge_eV": {"r²SCAN": 1.01, "HSE06": 0.86, "DD-PBE0": 0.44, "HISS": 0.43, "HSE06, relaxed": 0.83}, "methods_agree_on_its_sign": true, "lowest_hydroxyls_beside_two_trapped_electrons_at_charge_−1,_from_397_starts": [{"hydrogen_is": "a hydroxyl", "hydrogen": [{"nearest_O_Å": 0.967, "next_O_Å": 2.15, "between_those_O_Å": 3.04, "nearest_O's_metals": "Ga at 1.91 Å (4 O), Ga at 2.12 Å (5 O)", "Bader_charge_e": 0.58}], "trapped_electrons": {"of_the_highest_filled_level": "In with 3 O has 21% (and gains 0.69 e), Zn with 3 O has 19% (and gains 0.43 e)", "closest_of_those_metals": "In–Zn at 2.64 Å, against 3.58 in the perfect film"}, "H's_wavenumbers_cm⁻¹": [3692, 875, 594], "film's_change": {"furthest_move": "O by 2.19 Å", "move_over_0.5_Å": "2 O, 1 Zn and 1 In", "bonds_broken": "2 In–O and 2 Zn–O", "bonds_made": "2 Zn–O"}, "atoms_within_3.5_Å_xyz": "H 0.00 0.00 0.00; O -0.31 -0.92 -0.01; O -0.04 1.98 0.84; Ga 0.67 -2.31 0.85; Ga -2.02 -1.29 1.18; In 2.22 1.64 0.72; O -1.48 -0.13 2.53; Ga -1.37 1.73 2.06; O 1.39 -1.49 2.30; O 2.22 1.66 -1.58; O -0.20 0.62 -3.15; O -3.07 -1.08 -0.26; O 2.13 -1.25 -2.15; O 3.30 -0.07 0.18; O -1.07 -2.86 1.37; Ga 0.76 2.06 -2.66; In 0.51 0.08 3.44", "formation_energy_eV": {"r²SCAN": -0.1, "HSE06": -0.35, "DD-PBE0": -0.75, "HISS": -0.68, "HSE06, relaxed": -0.36}, "notes": ["The film doesn't go back once this form is undone, but in r²SCAN stays 0.21 eV over where it began, which could hide a gain of its own."]}, {"hydrogen_is": "a hydroxyl", "hydrogen": [{"nearest_O_Å": 0.97, "next_O_Å": 2.12, "between_those_O_Å": 3.07, "nearest_O's_metals": "Ga at 1.96 Å (5 O), Ga at 2.21 Å (5 O), Zn at 2.31 Å (5 O)", "Bader_charge_e": 0.6}], "trapped_electrons": {"of_the_highest_filled_level": "In with 4 O has 26% (and gains 0.77 e), In with 5 O has 14% (and gains 0.38 e)", "closest_of_those_metals": "In–In at 2.99 Å, against 3.90 in the perfect film"}, "H's_wavenumbers_cm⁻¹": [3647, 867, 666], "film's_change": {"furthest_move": "O by 3.30 Å", "move_over_0.5_Å": "1 O, 1 Ga and 1 In", "bonds_broken": "3 In–O and 1 Ga–O", "bonds_made": "2 Ga–O and 1 Zn–O"}, "atoms_within_3.5_Å_xyz": "H 0.00 0.00 0.00; O -0.77 -0.50 0.31; O 1.62 1.36 -0.17; O -0.09 0.27 -2.26; Ga -2.10 0.55 1.27; Ga 0.06 -1.24 2.23; O 1.76 -1.25 1.57; Ga -1.87 0.73 -1.96; O -0.82 0.38 2.66; Ga 1.41 1.39 -2.01; O -2.42 1.58 -0.39; In 2.55 -1.60 -0.44; In 0.41 -1.86 -2.52; Zn -2.05 -2.43 0.40; Zn 0.95 3.18 0.33; O -1.32 -2.82 -1.34; O -0.99 -2.72 1.95", "formation_energy_eV": {"r²SCAN": 0.26, "HSE06": 0.11, "DD-PBE0": -0.26, "HISS": 0.01, "HSE06, relaxed": 0.07}, "notes": ["Converging it again in HSE06 moved an atom by 0.7 Å, to another structure, whose energy is the one given.", "The film doesn't go back once this form is undone, but in r²SCAN stays 1.43 eV over where it began, which could hide a gain of its own."]}], "that_level_with_the_lower_of_H⁻_and_a_hydroxyl_beside_two_trapped_electrons_eV": {"r²SCAN": 0.65, "HSE06": 0.51, "DD-PBE0": 0.12, "HISS": 0.23, "HSE06, relaxed": 0.48}, "methods_agree_on_that_one's_sign": true, "notes": ["The defect was undone at 75 minima of charge +1, and the film gained under 0.05 eV at each."], "run_times": ["rough r²SCAN relaxations of a search, in our DFT code, 160 runs (168 to 169 atoms): 67 to 3,355 s each on 4 vCPUs (AMD EPYC, Intel Xeon).", "r²SCAN single points at the search's sites, with the search for lower states, in our DFT code, 4 runs (169 atoms): 71 to 89 s each on one H200.", "rough r²SCAN relaxations of a search, in our DFT code, 21 runs (169 atoms): 27 to 52 s each on one H200.", "r²SCAN relaxation and single point, in our DFT code, 9 runs (169 atoms): 13 to 21 s each on one H200.", "single points in HSE06, DD-PBE0, HISS, with the search for lower states, in our DFT code, 22 runs (168 to 169 atoms): 37 to 74 s each on one H200.", "HSE06 relaxation and single point, in our DFT code, 10 runs (168 to 169 atoms): 21 to 33 s each on one H200.", "r²SCAN relaxation and single point, in our DFT code, 5 runs (168 to 169 atoms): 182 to 467 s each on 8 vCPUs (AMD EPYC, Intel Xeon).", "single points in r²SCAN, HSE06, DD-PBE0, HISS, with the search for lower states, in our DFT code (168 atoms): 125 s on one H200.", "single points in HSE06, with the search for lower states, in our DFT code (168 atoms): 37 s on one H200.", "the whole cell's rough r²SCAN force constants, by finite differences, in our DFT code, 19 runs (169 atoms): 122 to 164 s each on one H200.", "r²SCAN saddle search and single point, in our DFT code, 12 runs (169 atoms): 14 to 19 s each on one H200.", "HSE06 saddle search and single point, in our DFT code, 12 runs (169 atoms): 26 to 64 s each on one H200.", "the molecule H₂ in each method, in our DFT code (2 atoms): 114 s on 8 vCPUs (AMD EPYC).", "r²SCAN saddle search and single point, in our DFT code (169 atoms): 715 s on 8 vCPUs (Intel Xeon).", "single points in HSE06, DD-PBE0, HISS, with the search for lower states, in our DFT code, 3 runs (169 atoms): 43 s each on one H100.", "HSE06 saddle search and single point, in our DFT code (169 atoms): 28 s on one H100.", "the whole cell's rough r²SCAN force constants, by finite differences, in our DFT code (169 atoms): 188 s on one H100.", "r²SCAN force constants by finite differences, in our DFT code, 9 runs (169 atoms): 10 to 19 s each on one H200.", "HSE06 relaxation and single point, in our DFT code, 2 runs (169 atoms): 25 to 32 s each on one H100.", "r²SCAN force constants by finite differences, in our DFT code, 2 runs (169 atoms): 415 to 1,285 s each on 8 vCPUs (AMD EPYC, Intel Xeon)."]}